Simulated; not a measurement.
{"formula": "La2Ir4GaGe3", "space_group": "P-4m2", "property": "Mössbauer parameters", "of": {"nucleus": "193Ir"}, "method": {"name": "r²SCAN", "program": "dft", "known_error": "These runs use's own PAW data, which differ from the ground state's."}, "notes": ["Spin–orbit coupling is left out, which can move the gradients at and beside Ir. In our tests it moved some heavy elements' by next to nothing, and Bi's in Bi₂Se₃ by over half."], "structure": {"cell": {"a": 4.263, "c": 10.288}, "sites": [["La", "2g", 0, 0.5, 0.2539], ["Ir", "1a", 0, 0, 0], ["Ir", "1b", 0.5, 0.5, 0], ["Ir", "2g", 0, 0.5, 0.6311], ["Ga", "1c", 0.5, 0.5, 0.5], ["Ge", "1d", 0, 0, 0.5], ["Ge", "2g", 0, 0.5, 0.8715]], "relaxed_in": "r²SCAN", "starting_structure": "a calculated one from the Alexandria database"}, "values": {"sites": {"Ir1": {"isomer_shift_mm_per_s": -0.48, "quadrupole_splitting_mm_per_s": 1.11, "Vzz_1e21_V_per_m2": 7.21, "asymmetry": 0, "Vzz_axis": "along c"}, "Ir2": {"isomer_shift_mm_per_s": -0.49, "quadrupole_splitting_mm_per_s": 1.04, "Vzz_1e21_V_per_m2": 6.74, "asymmetry": 0, "Vzz_axis": "along c"}, "Ir3": {"isomer_shift_mm_per_s": 0.85, "quadrupole_splitting_mm_per_s": 2.16, "Vzz_1e21_V_per_m2": 13.9, "asymmetry": 0.23, "Vzz_axis": "at right angles to c"}}, "mean_isomer_shift_mm_per_s": 0.18}, "ground_state": {"method": "r²SCAN", "program": "dft", "energy_above_hull_meV_per_atom": 0, "magnetic_order": "none"}, "notes_on_the_results": {"notes": ["The parameters are for atoms at rest. Velocities are for the γ ray of 73 keV. The splitting has the sign of eQVzz, for the ground level's tabulated quadrupole moment Q of +751 mb (Stone, IAEA, INDC(NDS)-0833, 2021). A site's number counts its element's sites in the structure's order.", "By Löwdin's projections in the DFT code, Ir1's d orbitals hold 8.08 electrons, and dxy + dx²−y² − (dxz + dyz)/2 − dz² is −0.21, with z along the axis of Vzz; Ir2's d orbitals hold 8.07 electrons, and dxy + dx²−y² − (dxz + dyz)/2 − dz² is −0.19, with z along the axis of Vzz; Ir3's d orbitals hold 8.13 electrons, and dxy + dx²−y² − (dxz + dyz)/2 − dz² is −0.02, with z along the axis of Vzz. These counts move charge from anions to cations, so they compare only between sites with like neighbours, and to about 0.03 electron. A positive imbalance makes Vzz more positive, but uneven p orbitals, which aren't counted, often outweigh it.", "The isomer shift is against Ir metal, from the density at the nucleus by a straight line that is fitted to the measured shifts of 7 sites. So few sites make the known error itself unsure, and five of them are complex ions, which we calculated in salts of our own choice."]}, "run_times": {"this_property": ["r²SCAN single point with electric field gradients (10 atoms, 2,250 k-points): 3.6 min on 4 vCPUs (Intel Xeon).", "r²SCAN single point with electric field gradients on a coarser k-mesh as a check (10 atoms, 968 k-points): 78 s on 4 vCPUs (Intel Xeon).", "r²SCAN single point (10 atoms, 486 k-points): 46 s on 4 vCPUs (AMD EPYC).", "Together these used 23 vCPU-minutes."]}}